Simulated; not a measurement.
{"formula": "Cu2CdSnS4", "space_group": "I-42m", "property": "point defect", "of": {"defect": "Sb on Sn's site"}, "method": {"name": "r²SCAN supercell at one k-point, searched from several starting structures in PBEsol, corrected for its size, and set against HSE06's band edges, with the energies of the states that are stable or nearly so from a larger supercell of 128 atoms", "program": "VASP 6.6.1, with our DFT code for the band edges and the permittivity, and pydefect 0.10.1 for the correction", "known_error": "Twenty donors' levels were 0.15 eV from measured ones on average, but the seven deeper than 0.1 eV were 0.4 off and the worst 1.4; formation energies were 0.5 eV off for Schottky and Frenkel pairs, nearly all in halides, and a like calculation of neutral oxygen vacancies was 0.8 eV off; those tests had no larger supercell."}, "notes": ["Charges from +1 to −1 were calculated, in a supercell of 48 atoms whose images lie 10.4 Å apart. There, at one mean-value k-point, away from Γ, VASP relaxed eight defect structures with PBEsol, and then, with r²SCAN, the best at each charge that the defect held. A relaxation stops, often at its first step in the second functional, once it is predicted to gain under 4 meV more in the first or 8 meV in the second, and that gain is counted. One that runs out of steps may have up to 50 meV left. The size correction (after Kumagai and Oba) uses a static permittivity of 11.6 to 11.7 by axis, from our DFT code's perturbation theory with r²SCAN. That functional gives this crystal a direct gap of only 0.29 eV, so the permittivity is a rough one, from a coarse k-mesh that avoids the points of high symmetry.", "Only the nearest neighbours are listed, so longer bonds may be left out.", "The remaining notes are on the crystal's structure and ground state.", "r²SCAN puts Cu's and Ag's filled d levels too high, so such a compound's gap is typically 0.6 to 1.1 eV too narrow, and can close."], "caution": "Some of these results are doubtful; see the notes after them.", "structure": {"cell": {"a": 5.582, "c": 10.882}, "sites": [["Cu", "4d", 0, 0.5, 0.25], ["Cd", "2a", 0, 0, 0], ["Sn", "2b", 0, 0, 0.5], ["S", "8i", 0.2416, 0.2416, 0.3603]], "relaxed_in": "r²SCAN", "starting_structure": "a calculated one from the Materials Project"}, "values": {"host_band_gap_eV": 1.06, "stable_charges": [1, 0], "transition_levels": [{"charges": "+1/0", "above_valence_band_eV": 0.71, "below_conduction_band_eV": 0.35}], "formation_energy_with_fermi_level_at_valence_band_top_eV": {"+1": 0.29, "0": 1.0, "-1": 2.18}, "formation_energy_with_fermi_level_in_mid_gap_eV": 0.82, "growth_for_these_energies": {"favours_the_defect": "most", "chemical_potentials_from_elements_at_0_K_eV": {"Sb": 0.0, "Sn": -0.43}, "in_equilibrium_with": ["the phases into which the crystal would decompose, in its place", "elemental Sb", "solid CdS from the Materials Project", "solid Cu₃SnS₄ from Alexandria", "solid Cu₂CdSn₃S₈ from the Materials Project"]}, "unpaired_electrons": {"+1": 0, "0": 1}, "capture_of_a_carrier": {"charge_before": 0, "captures": "hole", "zero_phonon_line_eV": 0.71, "relaxation_energy_eV": 0.21, "mean_phonon_energy_meV": 29, "huang_rhys_factor": 7.2, "classical_barrier_to_nonradiative_capture_eV": 0.3, "emission_peak_if_radiative_eV": 0.5, "emission_width_at_300_K_eV": 0.26}}, "ground_state": {"method": "r²SCAN", "program": "our DFT code", "energy_above_hull_meV_per_atom": 6, "magnetic_order": "none"}, "notes_on_the_results": {"notes": ["Aligned by the mean electrostatic potential, HSE06's valence-band top lies 0.64 eV below r²SCAN's, and its conduction-band bottom 0.13 eV above r²SCAN's, whose gap is 0.30 eV with the supercell's settings. These values leave out spin–orbit coupling, which narrows the ground state's gap by 0.03 eV. Unless it is said below, a deep level stays put while those edges move, so its depth changes by that edge's shift.", "With r²SCAN, VASP also relaxed the states that are stable or nearly so in a larger supercell, of 128 atoms whose images lie 15.6 Å apart, and corrected them likewise. That changed their energies by 0.00 eV at +1, −0.01 eV at 0 and 0.00 eV at −1. The results include those changes, while the structures, the relaxation that follows a capture and any other state's energy are the first cell's. Counting from the valence-band top, the first cell alone gave (+1/0) at 0.72 eV.", "No negative state was found to be stable in the gap (though the crossing (0/−1) lies only 0.11 eV inside the conduction band).", "At a charge of +1, it has 4 S at 2.45 Å, where Sn had 4 S at 2.44 Å. At a charge of 0, with one unpaired electron and 67% of the atoms' spin on four S and one Sb, it has 4 S at 2.55 Å, where Sn had 4 S at 2.44 Å.", "These energies put the crystal 6 meV per atom above its competing phases of other formulas, which is within the functional's error, so it is taken as level with them, which narrows the chemical potentials' range or fixes them.", "At a charge of 0 the defect can capture a hole from the valence-band top, which frees 0.71 eV. The atoms then move, by 1.8 amu^½ Å in mass-weighted distance, and give 0.21 eV to phonons, so the emission peaks at 0.50 eV. Of that relaxation, 0.03 eV is the correction for the cell's size, mostly for the ions' polarisation beyond it. The motion and its forces are only those within the cell. By the forces that set off that motion, the phonons' mean energy is 29 meV, and so the Huang–Rhys factor is 7.2. That makes the band 0.18 eV wide at half its height in the cold, and 0.26 eV at 300 K. The two states' parabolas cross 0.30 eV up, which is the classical barrier to capture without light. Any error in HSE06's gap passes into these energies. Stiff modes rule the phonons' mean energy, so the Huang–Rhys factor is a lower bound. In our tests in GaN, this method's emission peaks were 0.15 to 0.9 eV too low.", "Not every starting structure settled in the search for a distortion that traps an electron at a charge of +1, so a lower state at a charge of 0 may have been missed.", "These further numbers aren't settled. At a charge of 0 the search for a trapped electron found one that is bound by 0.35 eV, but its level reached the gap's other edge, where this method can't follow it. The distortion that traps the electron costs 0.14 eV, so that its light would peak at 0.58 eV."]}, "run_times": {"this_property": ["Our DFT code, HSE06 single point with band energies (8 atoms, 5×5×5 k-mesh, bands at 2 k-points): 56 s on 16 vCPUs (AMD EPYC).", "Our DFT code, r²SCAN single point with band energies (8 atoms, 147 k-points, bands at 4 k-points): 10 s on 4 vCPUs (AMD EPYC).", "Our DFT code, r²SCAN DFPT permittivity and Born charges with their ground state (8 atoms, 75 k-points): 9.0 min on 4 vCPUs (AMD EPYC).", "Our DFT code, r²SCAN DFPT Γ-point phonons with their ground state (8 atoms, 75 k-points): 8.0 min on 16 vCPUs (AMD EPYC).", "pydefect, finite-size charge corrections, 14 runs: 2 to 3 s each on 4 vCPUs (AMD EPYC), summing to 32 s.", "Its runs, timed or not, include those on the perfect crystal, and any on an element, but not those behind its hull of competing phases."]}}